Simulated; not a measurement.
{"formula": "LaCoNiAs2", "space_group": "I-4m2", "property": "altermagnetism and spin splitting", "method": {"name": "r²SCAN", "program": "dft", "known_error": "Its classing of a given order agreed with a second analysis for all 137 antiferromagnets in our tests, so it is as sure as the calculated order and structure."}, "notes": ["The remaining notes are on the crystal's structure and ground state.", "r²SCAN puts the magnetic metals Cr, Fe and Co too low in energy beside many of their compounds, so one that has been made can seem unstable, most of all where that element is among its competing phases.", "r²SCAN can give a metal moments that are too large, or that the real one lacks, and can choose the wrong order."], "values": {"is_altermagnet": false, "largest_spin_moment_within_a_sphere_μB": 1.42}, "structure": {"cell": {"a": 4.005, "c": 11.006}, "sites": [["La", "2a", 0, 0, 0], ["Co", "2c", 0, 0.5, 0.25], ["Ni", "2d", 0, 0.5, 0.75], ["As", "4e", 0, 0, 0.3618]], "relaxed_in": "r²SCAN", "starting_structure": "a calculated one from the Alexandria database"}, "ground_state": {"method": "r²SCAN", "program": "dft", "energy_above_hull_meV_per_atom": 43, "magnetic_order": "antiferromagnetic"}, "notes_on_the_results": {"notes": ["In the calculated order, spins are parallel out to 5.66 Å, and opposed in all of the Co–Co pairs at 6.19 Å and in none at 8.01 Å. The real crystal's pattern can be another.", "It isn't an altermagnet, since a translation takes one spin's atoms to the other's, which makes the two spins' bands the same at every k-point. None of the orders that were searched is one."]}}